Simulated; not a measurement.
{"series": "AlN with n B on cation sites and n Y on cation sites, in a cell of 48 formula units, stress-free", "what_changes": "the number n", "about": "These values are gathered from the members' own records, and the series may have further members that aren't given here. A pair of members is compared in the methods that have both. The methods disagree on it if two put it in opposite orders, each by more than any stated margin, and it's otherwise too close to tell if one is within that margin. Signs are counted likewise. A percentage is null where the mean size is within the margin. Agreement between methods doesn't show that they're right.", "quantities": [{"quantity": "the rock salt phase's energy over the wurtzite phase's, in meV per formula unit"}, {"quantity": "the wurtzite phase's gap, in eV", "methods_and_checks": ["DFT, from structures that the learned potential PET-MAD proposed. Each semilocal functional has its own relaxations, and any other method is a single point on those of r²SCAN+rVV10. The gap counts a defect's level. The nearest checks against measurements follow. The HSE06 gap, against AlScN, AlBN, AlYN and ZnMgO films: 12% off on 13 values (mark 10%); the changes are 39% off; 7 of 8 go the right way. This missed our marks."], "agreement": {"margin": 0.03, "all methods": {"on_each_pair's_order": {"agree": 10, "disagree": 0}}, "r²SCAN against r²SCAN+rVV10": {"on_each_pair's_order": {"agree": 10, "disagree": 0}, "mean_difference": -0.004, "mean_absolute_difference_as_percent_of_the_mean_size": 0.5}, "PBEsol against r²SCAN+rVV10": {"on_each_pair's_order": {"agree": 10, "disagree": 0}, "mean_difference": -0.616, "mean_absolute_difference_as_percent_of_the_mean_size": 16.0}, "LDA against r²SCAN+rVV10": {"on_each_pair's_order": {"agree": 10, "disagree": 0}, "mean_difference": -0.49, "mean_absolute_difference_as_percent_of_the_mean_size": 12.7}, "HSE06 against r²SCAN+rVV10": {"on_each_pair's_order": {"agree": 10, "disagree": 0}, "mean_difference": 0.758, "mean_absolute_difference_as_percent_of_the_mean_size": 19.6}}}, {"quantity": "the barrier to uniform reversal by the layered hexagonal structure, in meV per formula unit"}, {"quantity": "the barrier on the lowest free path found, in meV per formula unit"}, {"quantity": "the polarisation that reverses by the layered hexagonal structure, in μC/cm²", "methods_and_checks": ["DFT, from structures that the learned potential PET-MAD proposed. Each semilocal functional has its own relaxations, and any other method is a single point on those of r²SCAN+rVV10. The nearest checks against measurements follow, for r²SCAN+rVV10. The polarisation, against the remanent one of AlScN, AlBN, AlYN, AlGdN, GaScN and ZnMgO films: 7% off on 15 values (mark 10%); the changes are 37% off; 6 of 6 go the right way. This met our marks."], "agreement": {"margin": 0.3, "all methods": {"on_each_pair's_order": {"agree": 6, "disagree": 0}}, "r²SCAN against r²SCAN+rVV10": {"on_each_pair's_order": {"agree": 6, "disagree": 0}, "mean_difference": -0.3, "mean_absolute_difference_as_percent_of_the_mean_size": 0.2}, "PBEsol against r²SCAN+rVV10": {"on_each_pair's_order": {"agree": 6, "disagree": 0}, "mean_difference": -1.2, "mean_absolute_difference_as_percent_of_the_mean_size": 0.9}, "LDA against r²SCAN+rVV10": {"on_each_pair's_order": {"agree": 6, "disagree": 0}, "mean_difference": 0.775, "mean_absolute_difference_as_percent_of_the_mean_size": 0.6}}}]}